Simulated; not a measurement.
{"formula": "CrSbS4", "space_group": "C2/m", "property": "orbital make-up of the electronic states", "method": {"name": "r²SCAN+rVV10, with Löwdin's projections of the states", "program": "our DFT code", "known_error": "In our tests on 61 crystals, our DFT code and VASP agreed within 0.05 eV on a centre and 1 point on a share nine times in ten, but another choice of orbitals often changes a share by 10 to 60% of itself, and typically moves a centre by 0.1 eV, or by 0.3 for an early metal's d and 0.7 for a metal's p."}, "notes": ["Our DFT code projects the states on free atoms' orbitals, made orthogonal by Löwdin's method, and our own script averages over energy, so counts and shares are approximate.", "A shell's centre is the mean energy of the middle 80% of its filled states, over all its element's atoms, and its marks are the means around their 10% and 90% points. Its count includes its share of the bonds, so a formally empty shell has one too.", "Energies are from the valence-band top, and states are counted down to −17 eV. A shell may have gaps between its marks, so its centre is a mean and needn't be a level. Weight in a distant band can pull a mark far out, and the centre too.", "The shares of the highest filled and the lowest empty state are means over any states that are degenerate with them. Those within 0.3 eV can differ, since a flatter band nearby can outweigh that state.", "The rest of the states lies in shells that aren't named, such as most elements' outer s, or in no orbital, as between the atoms. Most metals' empty p shells aren't projected on, so their neighbours' counts and shares take in part of that weight.", "These states are calculated without spin–orbit coupling, which would split Sb 5p.", "The remaining notes are on the crystal's structure and ground state.", "Without a U, the gap in r²SCAN+rVV10 of a compound with moments on an open d shell can be several times too narrow.", "r²SCAN+rVV10 can choose the wrong magnetic order, or give one to a crystal that really has none."], "structure": {"cell": {"a": 11.88, "b": 3.547, "c": 6.092, "beta": 99.84}, "sites": [["Cr", "2a", 0, 0, 0], ["Sb", "2d", 0, 0.5, 0.5], ["S", "4i", 0.1228, 0, 0.3585], ["S", "4i", 0.3854, 0, 0.1198]], "relaxed_in": "r²SCAN+rVV10", "starting_structure": "a calculated one from the Alexandria database"}, "values": {"filled_shells": {"Cr 3d": {"electrons_per_atom": 4.7, "centre_eV": -1.94, "lower_mark_eV": -5.2, "upper_mark_eV": -0.6}, "Sb 5s": {"electrons_per_atom": 1.4, "centre_eV": -10.25, "lower_mark_eV": -14.9, "upper_mark_eV": -5.8}, "Sb 5p": {"electrons_per_atom": 2.4, "centre_eV": null, "lower_mark_eV": null, "upper_mark_eV": -2.7}, "S 3p": {"electrons_per_atom": 4.5, "centre_eV": -2.56, "lower_mark_eV": -5.4, "upper_mark_eV": -0.7}}, "shares_within_0.3_eV_of_the_valence_band_top_percent": {"S 3p": 78, "Cr 3d": 19, "the rest": 3}, "shares_within_0.3_eV_of_the_conduction_band_bottom_percent": {"S 3p": 47, "Cr 3d": 25, "Sb 5s": 20, "Sb 5p": 3, "the rest": 4}, "shares_of_the_highest_filled_state_percent": {"S 3p": 98, "the rest": 2}, "shares_of_the_lowest_empty_state_percent": {"S 3p": 45, "Cr 3d": 32, "Sb 5s": 17, "Sb 5p": 2, "the rest": 5}}, "ground_state": {"method": "r²SCAN+rVV10", "program": "our DFT code", "energy_above_hull_meV_per_atom": 19, "magnetic_order": "antiferromagnetic"}, "notes_on_the_results": {"notes": ["Part of Sb 5p lies far down, among the s bands, which pull its lower mark down to −13.2 eV, and can pull its centre too, which comes out at −6.50 eV, so neither is given as a value."]}, "run_times": {"this_property": ["Our DFT code, r²SCAN+rVV10 single point with density of states (12 atoms, 243 k-points, 1,280-point k-mesh for the density of states, spin-polarised): 53 s on 16 vCPUs (AMD EPYC)."]}}